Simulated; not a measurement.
{"title": "A matched pair for the selective deposition of HfO₂: HfCl₄, with aniline as the inhibitor, on Cu(111) and on aminated cristobalite", "precursor": "HfCl₄ [hafnium tetrachloride]", "inhibitor": "aniline", "co-reactant": "H₂O [water]", "series": ["Selective deposition: HfCl₄ [hafnium tetrachloride], after aniline, on two surfaces. The first is bare Cu(111), and the second is each member in turn"], "method": "Plane-wave PAW DFT, on periodic slabs. Learned potentials quenched any glass and proposed the poses and paths, and r²SCAN+rVV10 refined the lowest, so it gives the structures, bond lengths and charges. The other functionals' energies are single points on those structures, with hybrids only where the slab has a gap. A lower pose or path may exist, and only a few sorts of first reaction were searched. On a layer those were up to three sorts at what is left of the surface, and one attack on the inhibitor.", "known_errors": "Such calculations failed our test of whether they predict a measured selectivity. A kinetic rule, which we fixed beforehand, turned their energies into a call of growth on one surface, on the other, or with no selectivity. It was right for 22 of 50 published cases (44%), where always saying “no selectivity” is right for 25. Of the 25 selective cases it got 6 and had 3 backwards, and it called 9 of the other 25 selective. Where all the functionals agreed it was right for 19 of 38. On 24 further cases it got 11, as does that same guess. This tests the slabs, the energies and that rule together, and says nothing of any one energy's accuracy. The simpler comparisons of rates that are given here weren't tested themselves, and neither they nor the methods' agreement should be read as a forecast of whether or where a film grows. Each surface is one small, ideal patch, which is taken to stay as it is. A rate is that of the most reactive site that was found, however scarce, so a face with few such sites can seem as reactive as one with many. Steps, grain boundaries, dirt, later reactions, the precursor's decomposition in the gas and the growth of nuclei are left out, so a ratio of first steps' rates isn't a film's selectivity. This method's transition states missed our check against measurements: r²SCAN+rVV10 put 18 of 19, mostly of small molecules on silicon and metals, lower against the gas than experiments do, and was off by 0.38 eV on average (76% of their mean size, or 3.7 decades in a rate at 250 °C), and rev-vdW-DF2 by 0.30 eV (59%). A second check judged r²SCAN+rVV10's mean errors by pass marks that we fixed beforehand. Its measurements are mostly of small molecules, and its desorptions mostly of weakly bound ones, near 200 K. The 55 free-energy barriers to desorption from metals were 22% off, mostly too high, which passes, but is no better than guessing one value for all (rev-vdW-DF2 was 30% off, mostly too low, and misses). Without Au and Ag r²SCAN+rVV10's error is 32%, which would miss. The 31 on bare oxides and graphite were 18% off, which passes (rev-vdW-DF2 was 29% off, and misses). The 20 prefactors of desorption were 1.5 decades off, mostly too high, which only just passes, but is no better than guessing one value for all. The 16 free-energy barriers to a first reaction on metals were 26% off, mostly too low, which misses (rev-vdW-DF2 was 26% off, mostly too low, and misses). The 14 free-energy barriers to a layer's decomposition on metals were 51% off, mostly too high, which misses, and is no better than guessing one value for all (rev-vdW-DF2 was 50% off, and misses). The worst was four times too high, in a perfect layer that left its fragments no free site, and 3 more layers gave no value. The 10 chances that a precursor reacts at a collision were 4.2 decades off, too high in 8, which misses, and is no better than guessing one value for all (rev-vdW-DF2 was 4.0 decades off, too high in 8, and misses). About half of those references are our estimates from the dose that saturates a face, whereas the calculation is for its best site. The 12 chances that H₂ or CH₄ reacts at a collision with a metal were 1.6 decades off, too high in 12, which passes (rev-vdW-DF2 was 1.0 decades off, too high in 10, and passes). The 43 full layers' densities were 27% off, which misses. On metals the outcome was right for 42 of 43 molecules that react on heating, and 18 of 27 that leave whole, which misses. Another 5 of its slowest cases hadn't ended. No rate was checked for a precursor of Mo, Ru or Hf, on a native oxide, or for any precursor on a layer. The aminated cristobalite slab isn't in its lowest form. The values here count from the slab as it was prepared, unless they say otherwise. We didn't test whether a state has taken a lower form.", "definitions": "Energies are electronic ones, in eV, with no zero-point term. A binding energy, a top and a reaction energy count from the surface and the molecule apart, and are negative where they lie lower. A reaction's top is its highest saddle, or what stands in for one, and its products may lie higher still. Its barrier is that top above the whole molecule's bound state, as it's given. No barrier was searched between that state and the gas or a path's start, so the desorption barrier is taken as the binding's size. A reaction's values are those of the site where its path was followed, and its product may lie lower at another. A table of the fastest reaction's rates takes each method's own fastest at each temperature. But on a layer each reaction's way in from the gas was followed too, and gives the top where it's the harder step. A layer's loss counts from the intact layer, with any co-reactant apart. It's that of one of the better-held molecules, so a weaker one may go sooner, and the last ones later. A method that has no value for it is given r²SCAN+rVV10's in the fates. Those and the uptakes are a freshly dosed layer's, before any co-reactant. A star marks what is bound to the surface, and ·H a molecule or ligand that has taken up a hydrogen.", "rates": {"about": "Rates are by transition-state theory, from each named method's energies on r²SCAN+rVV10's structures, with a value for each temperature. The spread is the range of the methods' logarithms. rev-vdW-DF2 and optB88-vdW are close kin, so their agreement shows little. Gases are ideal, with their translation, rigid rotation, symmetry number and spin. Calculated vibrations are r²SCAN+rVV10's harmonic ones, of the whole molecule and of the surface's light atoms that it engages. A small imaginary one counts as real, and any under 50 cm⁻¹ is raised to that. Vibrations from the clean face are r²SCAN+rVV10's harmonic ones for the same sort of state without the inhibitor, so they leave out any entropy that crowding takes. Estimated vibrations come from a rule of ours, which turns a gas's rigid motions into soft vibrations and is fitted to calculated ones, so their prefactors are only typical ones. On 919 calculated states, most of them outside that fit, it misses the free energy's thermal part by 12% on average (about 13-fold in a rate at 280 °C), and by far more with bulky ligands, so it's shifted to match a like calculated state where there is one. Every site is taken to cover 0.2 nm², to match the calculated one, to ignore its neighbours and to trap each molecule that strikes it while it's empty. Desorption follows from that by detailed balance. “At once” marks a constant over kT/h, about 10¹³ s⁻¹, where this theory fails and no spread is given. A reaction's rate is how fast an unreacted site is converted for good, if that were its only reaction. A product can fall back until its by-product leaves, or until a further step uses it up, which is assumed to take a second. Only the time that a site spends unreacted is counted, so a rate can exceed that step's. A layer's group that leaves as a molecule counts as lost only once it's in the gas. An H atom that splits off an arriving molecule on a metal is assumed not to return. The rate includes the wait for a molecule, so it can't exceed the collisions, and methods that all reach that limit may still differ on the barrier. Tunnelling, other conformers and a weakly bound molecule's free gliding are left out, so the spread isn't the whole error. These are single steps on an ideal face, and not rates of growth.", "celsius": [150, 250, 350], "pressures_Pa": {"precursor": 10, "inhibitor": 100, "co-reactant": 100}}, "surfaces": {"Cu(111)": {"is": "bare Cu(111)", "work_function_eV": {"r²SCAN+rVV10": 4.93}}, "aminated cristobalite": {"is": "α-cristobalite SiO₂(101) with 4.9 NH₂ per nm²", "note": "Its top sheet keeps the crystal's tilts. In r²SCAN+rVV10 another pattern of tilts is lower, by 9 meV for each NH₂.", "slab's_band_edges_from_the_vacuum_eV": {"r²SCAN+rVV10": {"highest_filled": -5.94, "lowest_empty": -0.5}, "HSE06-D3(BJ)": {"highest_filled": -6.7, "lowest_empty": -0.61}}}}, "precursor_on_the_clean_surfaces": {"Cu(111)": {"cell": "0.88 nm², 64 atoms before the gas, 4×4 k-points and 510 eV", "whole_molecule": {"held_by": "4 bonds between its Hf and the face's Cu and 3 bonds between its Cl and the face's Cu", "shortest_distances_Å": {"its Hf to the face's Cu": 2.51, "its Cl to the face's Cu": 2.43}, "its_most_stretched_bond": "Hf–Cl, by 8%", "bader_charge_of_the_bound_molecule_e": -0.3, "binding_energy_eV": {"r²SCAN+rVV10": -1.24, "rev-vdW-DF2": -0.72, "optB88-vdW": -0.78, "spread": "0.52 eV (42%)"}, "vibrations": "calculated", "desorption": {"log10_prefactor_per_second_at_250_C": 16.5, "log10_rate_constant_per_second": {"r²SCAN+rVV10": [3.0, 5.6, 7.4], "rev-vdW-DF2": [9.2, 10.6, 11.6], "optB88-vdW": [8.5, 10.1, 11.1], "spread": [6.2, 5.0, 4.2]}}}, "fastest_reaction_by_r²SCAN+rVV10_at_250_C": {"equation": "HfCl₄ → HfCl₃* + Cl*", "doubts": ["Some of these results are doubtful; see the notes after them."], "sort": "scission of its Hf–Cl bond", "lengths_at_its_top_Å": {"Hf–Cl, parting": 2.95}, "bader_charge_of_the_gas's_atoms_at_its_end_e": -0.21, "reaction_energy_eV": {"r²SCAN+rVV10": -1.19, "rev-vdW-DF2": -0.71, "optB88-vdW": -0.77, "spread": "0.48 eV (40%)"}, "vibrations": "calculated", "log10_prefactor_per_second_at_250_C": 12.8, "notes_on_the_results": {"doubts": ["By r²SCAN+rVV10 at 250 °C its product mostly falls back, so its rate rests on the assumed further step, and would be higher if that is quicker, as when its parts move apart on the metal or one of them desorbs."]}}}, "aminated cristobalite": {"cell": "1.63 nm², 120 atoms before the gas, 1×1 k-points and 540 eV", "whole_molecule": {"held_by": "1 bond between its Hf and the face's N, 1 bond between its Hf and the face's O and 1 hydrogen bond between its Cl and the face's H", "shortest_distances_Å": {"its Hf to the face's N": 2.34, "its Hf to the face's O": 2.57, "its Cl to the face's H": 2.59}, "its_most_stretched_bond": "Hf–Cl, by 4%", "bader_charge_of_the_bound_molecule_e": -0.12, "binding_energy_eV": {"r²SCAN+rVV10": -1.72, "rev-vdW-DF2": -1.43, "optB88-vdW": -1.67, "HSE06-D3(BJ)": -1.81, "ωB97M-V": -1.85, "spread": "0.42 eV (24%)"}, "vibrations": "calculated", "desorption": {"log10_prefactor_per_second_at_250_C": 17.6, "log10_rate_constant_per_second": {"r²SCAN+rVV10": [-1.6, 2.1, 4.6], "rev-vdW-DF2": [1.9, 5.0, 7.0], "optB88-vdW": [-1.0, 2.6, 5.0], "HSE06-D3(BJ)": [-2.6, 1.3, 3.9], "ωB97M-V": [-3.0, 0.9, 3.6], "spread": [4.9, 4.1, 3.4]}}}, "fastest_reaction_by_r²SCAN+rVV10_at_250_C": {"equation": "N–H* + HfCl₄ → N–HfCl₃* + HCl", "sort": "exchange of its Cl with the face's N–H", "lengths_at_its_top_Å": {"N–H, parting": 1.41, "Hf–Cl, parting": 3.99, "Hf–N, forming": 2.2}, "reaction_energy_with_the_by_product_in_the_gas_eV": {"r²SCAN+rVV10": -0.28, "rev-vdW-DF2": -0.07, "optB88-vdW": -0.21, "HSE06-D3(BJ)": -0.38, "ωB97M-V": -0.44, "spread": "0.37 eV (132%)"}, "desorption_barrier_of_the_by_product_eV": {"r²SCAN+rVV10": 0.31, "rev-vdW-DF2": 0.28, "optB88-vdW": 0.35, "HSE06-D3(BJ)": 0.32, "ωB97M-V": 0.27, "spread": "0.08 eV (26%)"}, "vibrations": "calculated", "log10_prefactor_per_second_at_250_C": 11.6}}}, "inhibitor_on_the_clean_surfaces": {"Cu(111)": {"cell": "0.88 nm², 64 atoms before the gas, 4×4 k-points and 510 eV", "whole_molecule": {"held_by": "1 bond between its N and the face's Cu", "shortest_distances_Å": {"its N to the face's Cu": 2.21}, "bader_charge_of_the_bound_molecule_e": 0.06, "binding_energy_eV": {"r²SCAN+rVV10": -1.18, "rev-vdW-DF2": -0.86, "optB88-vdW": -0.96, "spread": "0.32 eV (27%)"}, "vibrations": "calculated", "desorption": {"log10_prefactor_per_second_at_250_C": 17.2, "log10_rate_constant_per_second": {"r²SCAN+rVV10": [4.3, 6.8, 8.4], "rev-vdW-DF2": [8.1, 9.8, 11.0], "optB88-vdW": [6.9, 8.9, 10.2], "spread": [3.8, 3.0, 2.6]}}}, "fastest_reaction_by_r²SCAN+rVV10_at_250_C": {"equation": "aniline → NHPh* + H*, by N–H scission", "doubts": ["Some of these results are doubtful; see the notes after them."], "sort": "scission of its N–H bond", "lengths_at_its_top_Å": {"N–H, parting": 1.62}, "bader_charge_of_the_gas's_atoms_at_its_end_e": -0.78, "reaction_energy_eV": {"r²SCAN+rVV10": -0.78, "rev-vdW-DF2": -0.26, "optB88-vdW": -0.29, "spread": "0.52 eV (67%)"}, "vibrations": "calculated", "log10_prefactor_per_second_at_250_C": 12.5, "notes_on_the_results": {"doubts": ["By r²SCAN+rVV10 at 250 °C its H could return within a second, so its rate holds only if that H is carried off.", "Its reaction energy is that of a lower form of the product, to which no way was calculated."]}}, "other_reactions": [{"equation": "aniline → C₆H₆N* + H*, by C–H scission", "r²SCAN+rVV10": {"reaction_energy_eV": -0.48}}]}, "aminated cristobalite": {"cell": "1.63 nm², 120 atoms before the gas, 1×1 k-points and 540 eV", "whole_molecule": {"held_by": "1 hydrogen bond between its H and the face's O, 1 hydrogen bond between its N and the face's H and 1 hydrogen bond between its H and the face's N", "shortest_distances_Å": {"its H to the face's O": 2.18, "its N to the face's H": 2.35, "its H to the face's N": 2.37}, "bader_charge_of_the_bound_molecule_e": 0.0, "binding_energy_eV": {"r²SCAN+rVV10": -0.74, "rev-vdW-DF2": -0.65, "optB88-vdW": -0.82, "HSE06-D3(BJ)": -0.78, "ωB97M-V": -0.75, "spread": "0.17 eV (23%)"}, "vibrations": "calculated", "desorption": {"log10_prefactor_per_second_at_250_C": 17.0, "log10_rate_constant_per_second": {"r²SCAN+rVV10": [9.5, 11.0, 11.9], "rev-vdW-DF2": [10.5, 11.8, 12.6], "optB88-vdW": [8.5, 10.2, 11.2], "HSE06-D3(BJ)": [9.0, 10.6, 11.6], "ωB97M-V": [9.4, 10.9, 11.8], "spread": [2.0, 1.6, 1.4]}}}, "fastest_reaction_by_r²SCAN+rVV10_at_250_C": {"equation": "NH₂* + aniline → NHPh* + NH₃", "sort": "condensation of its N–H with the face's N–H group", "lengths_at_its_top_Å": {"N–H, parting": 1.49, "H–N, forming": 1.14, "Si–N, forming": 2.43}, "reaction_energy_with_the_by_product_in_the_gas_eV": {"r²SCAN+rVV10": -0.25, "rev-vdW-DF2": -0.2, "optB88-vdW": -0.31, "HSE06-D3(BJ)": -0.32, "ωB97M-V": -0.27, "spread": "0.12 eV (48%)"}, "desorption_barrier_of_the_by_product_eV": {"r²SCAN+rVV10": 0.44, "rev-vdW-DF2": 0.4, "optB88-vdW": 0.46, "HSE06-D3(BJ)": 0.44, "ωB97M-V": 0.42, "spread": "0.06 eV (14%)"}, "vibrations": "calculated", "log10_prefactor_per_second_at_250_C": 11.7}, "other_reactions": [{"equation": "aniline → NHPh* + H*, by N–H scission, opening one of the face's Si–O bonds", "r²SCAN+rVV10": {"reaction_energy_eV": 0.76}, "notes_on_the_results": {"doubts": ["At 250 °C its product mostly falls back."]}}]}}, "inhibitor_layers": {"Cu(111)": {"form": "a layer of C₆H₆N from aniline, held by N–Cu bonds (aniline → C₆H₆N* + ½ H₂)", "height_Å": 6.4, "bonds_to_the_face": {"N–Cu": {"for_each_molecule": 2.0, "mean_Å": 2.04}}, "share_of_the_face_hidden_from_above": 1.0, "widest_opening_from_above_Å": 0.1, "widest_opening_with_one_missing_Å": 1.8, "energy_of_adding_the_first_eV": {"r²SCAN+rVV10": -0.46, "rev-vdW-DF2": -0.1, "optB88-vdW": -0.18, "spread": "0.36 eV (78%)"}, "loss_by_H₂O": {"equation": "C₆H₆N* + H₂O → aniline + OH*", "doubts": ["Some of these results are doubtful; see the notes after them."], "reaction_energy_with_the_by_product_in_the_gas_eV": {"r²SCAN+rVV10": 0.24, "rev-vdW-DF2": 0.18, "optB88-vdW": 0.34, "spread": "0.16 eV (67%)"}, "the_same_with_the_product_settled_to_a_lower_form_which_the_rates_do_not_use_eV": {"r²SCAN+rVV10": 0.1, "rev-vdW-DF2": 0.03, "optB88-vdW": 0.17, "spread": "0.14 eV (140%)"}, "vibrations": "calculated", "log10_rate_per_molecule_per_second": {"r²SCAN+rVV10": [0.7, 0.9, 1.0], "rev-vdW-DF2": [-0.9, -0.4, 0.0], "optB88-vdW": [-0.5, 0.0, 0.3], "spread": [1.6, 1.3, 1.0]}, "notes_on_the_results": {"doubts": ["The layer is crowded, in that its weakest molecule gains 0.6 eV less than a lone one in r²SCAN+rVV10. Any one molecule's loss can relieve that, so a fast loss may only thin the layer."]}}, "notes_on_the_results": {"doubts": ["At 200 °C, with the inhibitor at 100 Pa and what it gives off at 0.1 Pa, this layer's free energy is about 1.2 eV a cell above that of the clean face, by r²SCAN+rVV10 and a lone molecule's thermal terms. So it would fill only with more of the inhibitor, or less of that gas."]}}, "aminated cristobalite": {"no_layer": "No layer was built, since by r²SCAN+rVV10 the whole molecule leaves within a second even at 100 °C, and no reaction that was found would leave a lasting product within an hour at 1 kPa and up to 400 °C."}}, "precursor_on_a_layer_with_one_molecule_missing": {"Cu(111)": {"note": "These take the layer as given, though r²SCAN+rVV10 doesn't show it to stay at 350 °C.", "cell": "1.48 nm², with 199 atoms in the slab and its layer, 2×2 k-points and a cutoff of 510 eV", "not_searched": ["The products of scission of its Hf–Cl bond didn't keep their bonds as DFT relaxed them."], "whole_molecule": {"held_by": "no bond or hydrogen bond, going by distances", "shortest_distances_Å": {"its Hf to an inhibitor's H": 3.23}, "height_of_its_Hf_above_the_undisturbed_layer's_highest_heavy_atom_Å": 3.1, "bader_charge_of_the_bound_molecule_e": -0.01, "binding_energy_eV": {"r²SCAN+rVV10": -0.38, "rev-vdW-DF2": -0.32, "optB88-vdW": -0.5, "spread": "0.18 eV (47%)"}, "vibrations": "estimated", "desorption": {"log10_rate_constant_per_second": {"r²SCAN+rVV10": ["at once", "at once", "at once"], "rev-vdW-DF2": ["at once", "at once", "at once"], "optB88-vdW": [11.8, 12.8, "at once"]}}}}}, "run_times": {"about": "Measured hours of all the calculations that this pair draws on, most of which other records share. A card is a GPU.", "programs": ["dft", "dft", "PET-MAD-S 1.6.0", "dft-python", "simple-dftd3 1.7"], "r²SCAN+rVV10": {"core_hours": 915.24}, "rev-vdW-DF2": {"core_hours": 157.76}, "optB88-vdW": {"core_hours": 158.62}, "HSE06-D3(BJ)": {"core_hours": 24.5}, "ωB97M-V": {"core_hours": 113.47}, "searches, and other runs": {"core_hours": 692.7, "card_hours": 0.17}}}